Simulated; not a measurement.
{"subject": "A step of wet etching: the Si–Si bond of SiH₂(OH)–SiH₂BH₃⁻, attacked in water by F⁻, with 3 further water molecules", "context": "The cluster is a free molecule that stands for one site of boron-doped silicon, with no lattice to hold it. The etchant is met in ammonium fluoride and buffered HF. Clusters and etchants are crossed systematically, so this needn't be a workable etch, and one step's rate isn't a film's etch rate.", "cluster_smiles": "[BH3-][SiH2:2][SiH2:1]O", "etchant_smiles": "[F-:3]", "numbered_atoms": "1 is the centre, 2 leaves it, and 3 or an atom like it attacks. Protons on N, O, S and halogens are free to move, so the names are of the starting forms.", "total_charge": -2, "method": {"search": "A learned potential (OrbMol-v2), with a correction for the solvent that we fitted to DFT, searched at random for the complexes, intermediates and saddles, with protons passing directly or by way of the other molecules. It kept only paths on which the named etchant breaks the named bond, though a water may bind the centre too, and which leave the cluster's other bonds whole. So an attack by another of the molecules, on another bond or on a capping group may be faster. Most of that search ran on a quicker network that we taught to copy the potential, which then refined the lowest. All structures are closed shells, so no path by way of radicals, or of the solid's own electrons and holes, was searched.", "structures_and_vibrations": "B3LYP-D4 in PySCF, in a C-PCM continuum of water with SMD's radii (but at least 2 Å for metals), then converged the lowest candidates, followed each saddle downhill to both its ends by relaxations in short steps, and gave the vibrations, by differences of its forces. Its basis is def2-SVP on H to F, and def2-TZVP on heavier atoms without the main groups' f functions, with diffuse functions on N, chalcogens and halogens. Every structure, vibration and energy here is from DFT or beyond. ", "energies": "Final energies are single points by PySCF, in the def2-TZVPD basis with density fitting, in SMD's continuum of water at 25 °C, with SMD18's radii for Br and I and at least 2 Å for each metal. Elements past Kr have def2's scalar-relativistic core potentials, and there is no other relativity, no spin–orbit coupling and no counterpoise correction. The second continuum is C-PCM, with 1.2 times the van der Waals radii (1.32 Å for H, and at least 2.4 Å for metals) and no surface tensions. The values in a vacuum are on the same structures. There most ions with two or more negative charges don't bind their last electrons, which only the basis holds in. CCSD(T) is a composite estimate of its basis limit in a vacuum, with ωB97M-V's solvation energy added: Hartree–Fock in quadruple zeta, MP2's correlation extrapolated from triple and quadruple zeta (both by PySCF), and Psi4's DLPNO-CCSD(T) less its local MP2 in triple zeta, with its normal cut-offs, but for a tight one on pairs and looser ones on triples. The bases are jun-cc-pV(n+d)Z for H, B to F and Al to Cl, cc-pwCVnZ for the d block, and aug-cc-pwCVnZ less its highest diffuse shell for the heavier p block, with core potentials from Cu on. The d block's outer cores and the heavier p block's d shells are correlated, and other cores are frozen. On 14 small reactions of ours, the local approximation was 0.014 eV (0.6% of their mean size) from canonical CCSD(T) on average, and at most 0.04 eV (3%), and bound every complex a little too weakly.", "charges_and_bond_orders": "Charges, Wiberg's bond orders (both in intrinsic atomic orbitals) and frontier levels are ωB97M-V's in SMD. Atoms are numbered by their lines in that point's own structure, and angles are in degrees.", "free_energies": "A free energy adds to each method's energy the zero-point and thermal terms of a rigid rotor and harmonic oscillator, with Grimme's free-rotor entropy for soft modes, at 1 mol/L. Each state is the lowest arrangement that was found for it, with no symmetry number or entropy of conformers, so values are for one bond. Changes of conformer and of hydrogen bonds, the moves of protons away from an intermediate's centre or within the reactants' and products' complexes, and a metal's uptake of water are all taken to be fast.", "barriers_and_rates": "The barrier is the largest rise in free energy along the path, from the separate reactants, their complex, or any intermediate that is reached before that rise's top. B3LYP-D4, with estimated thermal terms, judges which minima off the path are so reached. But where such a minimum seemed deep enough to raise the barrier, and its way in lay within about 30 kJ/mol of that top, ωB97M-V at 25 °C settles it for all methods. Every method's barrier is along the path that is lowest by ωB97M-V, which needn't be its own lowest. Rates are Eyring's, with no tunnelling or recrossing. The continuum is that of pure water at 25 °C at every temperature, which is a rough stand-in for a hot or concentrated bath, and its own entropy is counted in the energy. Bringing molecules together costs a gas's entropy here, so a barrier from the separate reactants probably grows too fast with temperature, by roughly 15 kJ/mol in 100 K, and these rates give no reliable activation energy."}, "known_errors": "These calculations missed their check against measurements, in every method. On 31 measured rates of molecules in water, ωB97M-V's barriers are 13 kJ/mol (17%) off on average, which is over a hundredfold in rate. It orders 49 of 53 clearly different pairs of molecules' rates rightly, but its differences are about as far off as the measured ones are large. Against 19 etch rates of Si, Ge and their compounds, each taken as one site's barrier, it's 27 kJ/mol (30%) off, and orders only 16 of 21 clear pairs rightly, so it doesn't predict selectivities. Its 22 activation energies are 30 kJ/mol (51%) too low on average. No molecule tested an oxidation, fluoride's attack on Si, or any bond of Si or Ge but Si–O, and nothing tested HfO₂, ZrO₂, a low-k film or any III–V compound but AlN. For Si–Si and Si–H bonds, ωB97M-V's barriers are 4 kJ/mol (5%) off on average against five etch rates of silicon, in baths with no oxidant. In our own tests, three new searches in place of the one, with an earlier and less thorough way of following them up, moved 102 barriers by 4 kJ/mol (6%) on average, 13 of them by over 10, and by at most 26. Converging and vibrating the structures again in a triple-zeta basis on every atom moved 21 smaller cases' barriers by 1.2 kJ/mol (1.4%) on average, and by at most 4. The forces leave out the grid's response. Adding it, on a finer grid, moved 34 structures' free energies by 0.3 kJ/mol on average (0.4% of a typical barrier), and by at most 3.", "separate_reactants": {"about": "The zero of every level is the cluster alone at 1 mol/L, and the etchant together with its waters at 1 mol/L, each in the continuum.", "cluster": {"centre": "Si3", "centre's_charge": 0.82, "centre's_neighbours": [{"atoms": "Si3–Si2", "group": "SiH₂(B), which leaves", "length_ang": 2.347, "bond_order": 0.97, "charge": 0.3}, {"atoms": "Si3–O4", "group": "OH", "length_ang": 1.688, "bond_order": 0.72, "charge": -0.92, "hydrogen_bonds_accepted": 0, "angle_from_the_leaving_atom": 109}, {"atoms": "Si3–H10", "group": "H", "length_ang": 1.498, "bond_order": 0.9, "charge": -0.2, "angle_from_the_leaving_atom": 112}, {"atoms": "Si3–H11", "group": "H", "length_ang": 1.491, "bond_order": 0.92, "charge": -0.17, "angle_from_the_leaving_atom": 118}], "highest_filled_eV": -8.47, "lowest_empty_eV": 0.913, "imaginary_modes_counted_as_real_per_cm": ["18i"]}, "etchant_with_its_waters": {"molecules": "F⁻ + 3 H₂O", "highest_filled_eV": -11.043, "imaginary_modes_counted_as_real_per_cm": ["44i"]}}, "mechanism": "associative: the centre takes a new group, and the bond breaks afterwards", "lowest_path_found": [{"point": "the reactants' complex", "molecules": "BSi₂H₈O⁻ + F⁻ + 3 H₂O", "free_energy_at_25_C_kJ_per_mol": {"ωB97M-V": 30.5, "PBE0-D3(BJ)": 26.5, "r²SCAN-D4": 22.3, "LC-ωPBE-D3(BJ)": 34.6, "CCSD(T)": 32.5, "ωB97M-V in C-PCM": 28.4}, "energy_without_thermal_terms_by_ωB97M-V_kJ_per_mol": -44.4, "centre": "Si3", "centre's_charge": 0.82, "centre's_neighbours": [{"atoms": "Si3–Si2", "group": "SiH₂(B), which leaves", "length_ang": 2.356, "bond_order": 0.96, "charge": 0.28}, {"atoms": "Si3–O4", "group": "OH", "length_ang": 1.671, "bond_order": 0.74, "charge": -0.93, "hydrogen_bonds_accepted": 1, "angle_from_the_leaving_atom": 116}, {"atoms": "Si3–H14", "group": "H", "length_ang": 1.498, "bond_order": 0.9, "charge": -0.19, "angle_from_the_leaving_atom": 111}, {"atoms": "Si3–H15", "group": "H", "length_ang": 1.494, "bond_order": 0.92, "charge": -0.17, "angle_from_the_leaving_atom": 111}]}, {"point": "saddle 1", "what": "Between the two ends of its descents, Si3–F5 forms.", "unstable_mode_per_cm": "104i", "that_mode_mostly_changes": ["Si3–F5"], "free_energy_at_25_C_kJ_per_mol": {"ωB97M-V": 69.7, "PBE0-D3(BJ)": 74.9, "r²SCAN-D4": 65.2, "LC-ωPBE-D3(BJ)": 79.9, "CCSD(T)": 76.6, "ωB97M-V in C-PCM": 68.2}, "energy_without_thermal_terms_by_ωB97M-V_kJ_per_mol": -7.2, "centre": "Si3", "centre's_charge": 0.84, "centre's_neighbours": [{"atoms": "Si3–Si2", "group": "SiH₂(B), which leaves", "length_ang": 2.347, "bond_order": 0.96, "charge": 0.3}, {"atoms": "Si3–O4", "group": "OH", "length_ang": 1.71, "bond_order": 0.68, "charge": -0.88, "hydrogen_bonds_accepted": 1, "angle_from_the_leaving_atom": 118}, {"atoms": "Si3–F5", "group": "F", "length_ang": 2.295, "bond_order": 0.15, "charge": -0.68, "hydrogen_bonds_accepted": 2, "angle_from_the_leaving_atom": 85}, {"atoms": "Si3–H14", "group": "H", "length_ang": 1.528, "bond_order": 0.85, "charge": -0.26, "angle_from_the_leaving_atom": 101}, {"atoms": "Si3–H15", "group": "H", "length_ang": 1.489, "bond_order": 0.9, "charge": -0.19, "angle_from_the_leaving_atom": 121}]}, {"point": "intermediate 1", "what": "an adduct", "molecules": "BSi₂H₈OF²⁻ + 3 H₂O", "free_energy_at_25_C_kJ_per_mol": {"ωB97M-V": 53.5, "PBE0-D3(BJ)": 57.4, "r²SCAN-D4": 53.7, "LC-ωPBE-D3(BJ)": 59.7, "CCSD(T)": 58.4, "ωB97M-V in C-PCM": 56.0}, "energy_without_thermal_terms_by_ωB97M-V_kJ_per_mol": -18.1, "centre": "Si3", "centre's_charge": 0.83, "centre's_neighbours": [{"atoms": "Si3–Si2", "group": "SiH₂(B), which leaves", "length_ang": 2.358, "bond_order": 0.96, "charge": 0.27}, {"atoms": "Si3–O4", "group": "OH", "length_ang": 1.79, "bond_order": 0.55, "charge": -0.92, "hydrogen_bonds_accepted": 1, "angle_from_the_leaving_atom": 98}, {"atoms": "Si3–F5", "group": "F", "length_ang": 2.067, "bond_order": 0.26, "charge": -0.65, "hydrogen_bonds_accepted": 2, "angle_from_the_leaving_atom": 88}, {"atoms": "Si3–H14", "group": "H", "length_ang": 1.487, "bond_order": 0.91, "charge": -0.19, "angle_from_the_leaving_atom": 120}, {"atoms": "Si3–H15", "group": "H", "length_ang": 1.492, "bond_order": 0.9, "charge": -0.19, "angle_from_the_leaving_atom": 121}]}, {"point": "saddle 2", "what": "Between the two ends of its descents, Si3–Si2 breaks, H17 moves from O6 to Si2 and H18 moves from O4 to O6.", "unstable_mode_per_cm": "398i", "that_mode_mostly_changes": ["Si2–H17", "O6–H17"], "free_energy_at_25_C_kJ_per_mol": {"ωB97M-V": 126.2, "PBE0-D3(BJ)": 127.7, "r²SCAN-D4": 115.2, "LC-ωPBE-D3(BJ)": 147.4, "CCSD(T)": 130.6, "ωB97M-V in C-PCM": 120.8}, "energy_without_thermal_terms_by_ωB97M-V_kJ_per_mol": 64.9, "centre": "Si3", "centre's_charge": 1.42, "centre's_neighbours": [{"atoms": "Si3–Si2", "group": "SiH₂(B), which leaves", "length_ang": 3.547, "bond_order": 0.09, "charge": -0.18}, {"atoms": "Si3–O4", "group": "OH", "length_ang": 1.638, "bond_order": 0.77, "charge": -0.93, "hydrogen_bonds_accepted": 1, "angle_from_the_leaving_atom": 87}, {"atoms": "Si3–F5", "group": "F", "length_ang": 1.638, "bond_order": 0.59, "charge": -0.61, "hydrogen_bonds_accepted": 0, "angle_from_the_leaving_atom": 165}, {"atoms": "Si3–H14", "group": "H", "length_ang": 1.472, "bond_order": 0.86, "charge": -0.2, "angle_from_the_leaving_atom": 62}, {"atoms": "Si3–H15", "group": "H", "length_ang": 1.474, "bond_order": 0.88, "charge": -0.2, "angle_from_the_leaving_atom": 79}], "other_changing_bonds": [{"atoms": "Si2–H17", "length_ang": 2.033, "bond_order": 0.39}, {"atoms": "O6–H17", "length_ang": 1.123, "bond_order": 0.52}]}, {"point": "the products' complex", "molecules": "SiH₂OF⁻ + BSiH₆⁻ + 3 H₂O", "free_energy_at_25_C_kJ_per_mol": {"ωB97M-V": -66.7, "PBE0-D3(BJ)": -48.0, "r²SCAN-D4": -65.7, "LC-ωPBE-D3(BJ)": -46.3, "CCSD(T)": -66.2, "ωB97M-V in C-PCM": -71.7}, "energy_without_thermal_terms_by_ωB97M-V_kJ_per_mol": -127.7, "centre": "Si3", "centre's_charge": 1.42, "centre's_neighbours": [{"atoms": "Si3–Si2", "group": "SiH₃(B), which leaves", "length_ang": 8.031, "bond_order": 0, "charge": 0.52}, {"atoms": "Si3–O4", "group": "O", "length_ang": 1.583, "bond_order": 0.99, "charge": -1.05, "hydrogen_bonds_accepted": 3}, {"atoms": "Si3–F5", "group": "F", "length_ang": 1.649, "bond_order": 0.57, "charge": -0.62, "hydrogen_bonds_accepted": 0}, {"atoms": "Si3–H14", "group": "H", "length_ang": 1.488, "bond_order": 0.84, "charge": -0.24}, {"atoms": "Si3–H15", "group": "H", "length_ang": 1.488, "bond_order": 0.84, "charge": -0.24}], "imaginary_modes_counted_as_real_per_cm": ["30i"]}], "barrier": {"at_25_C_kJ_per_mol": {"ωB97M-V": 126.2, "PBE0-D3(BJ)": 127.7, "r²SCAN-D4": 115.2, "LC-ωPBE-D3(BJ)": 147.4, "CCSD(T)": 130.6, "ωB97M-V in C-PCM": 120.8}, "range_over_the_methods_kJ_per_mol": 32.2, "that_range_as_percent_of_ωB97M-V's_barrier": 26, "by_ωB97M-V_it_runs": "from the separate reactants to saddle 2", "its_parts_by_ωB97M-V_kJ_per_mol": {"energy_in_a_vacuum": 292.4, "the_continuum": -227.6, "zero_point_energy": 0.6, "thermal_enthalpy": -5.7, "minus_T_times_entropy": 66.4}, "the_same_rise_by_the_structures'_B3LYP-D4_kJ_per_mol": 146.8}, "rates": [{"celsius": 25, "barrier_by_ωB97M-V_kJ_per_mol": 126.2, "log10_of_the_rate_per_second_with_1_mol_per_L_of_etchant": {"ωB97M-V": -9.3, "PBE0-D3(BJ)": -9.6, "r²SCAN-D4": -7.4, "LC-ωPBE-D3(BJ)": -13.0, "CCSD(T)": -10.1, "ωB97M-V in C-PCM": -8.4}, "log10_of_the_dilute_rate_constant_from_the_separate_reactants_by_ωB97M-V_L_per_mol_s": -9.3}, {"celsius": 80, "barrier_by_ωB97M-V_kJ_per_mol": 138.0, "log10_of_the_rate_per_second_with_1_mol_per_L_of_etchant": {"ωB97M-V": -7.5, "PBE0-D3(BJ)": -7.8, "r²SCAN-D4": -5.9, "LC-ωPBE-D3(BJ)": -10.7, "CCSD(T)": -8.2, "ωB97M-V in C-PCM": -6.7}}], "another_path": {"mechanism": "associative: the centre takes a new group, and the bond breaks afterwards", "points": ["the reactants' complex", "saddle 1", "intermediate 1", {"point": "held point 1", "what": "No lower saddle was found for this part, in which Si3–Si2 breaks. In its place this is the structure relaxed with Si2–Si3 held apart, from which DFT falls to the bonded side when it's let go.", "force_left_on_that_bond_eV_per_ang": 0.07, "free_energy_at_25_C_kJ_per_mol": {"ωB97M-V": 125.4, "PBE0-D3(BJ)": 127.2, "r²SCAN-D4": 119.3, "LC-ωPBE-D3(BJ)": 145.2, "CCSD(T)": 128.4, "ωB97M-V in C-PCM": 126.5}, "energy_without_thermal_terms_by_ωB97M-V_kJ_per_mol": 63.9, "centre": "Si3", "centre's_charge": 1.43, "centre's_neighbours": [{"atoms": "Si3–Si2", "group": "SiH₂(B), which leaves", "length_ang": 3.818, "bond_order": 0.06, "charge": -0.28}, {"atoms": "Si3–O4", "group": "OH", "length_ang": 1.638, "bond_order": 0.77, "charge": -0.89, "hydrogen_bonds_accepted": 1, "angle_from_the_leaving_atom": 72}, {"atoms": "Si3–F5", "group": "F", "length_ang": 1.633, "bond_order": 0.6, "charge": -0.6, "hydrogen_bonds_accepted": 0, "angle_from_the_leaving_atom": 167}, {"atoms": "Si3–H14", "group": "H", "length_ang": 1.473, "bond_order": 0.88, "charge": -0.19, "angle_from_the_leaving_atom": 65}, {"atoms": "Si3–H15", "group": "H", "length_ang": 1.471, "bond_order": 0.88, "charge": -0.2, "angle_from_the_leaving_atom": 89}]}, {"point": "intermediate 2", "what": "an intermediate with the bond broken and a new group on the centre", "molecules": "SiH₃OF + BSiH₅²⁻ + 3 H₂O", "free_energy_at_25_C_kJ_per_mol": {"ωB97M-V": 112.2, "PBE0-D3(BJ)": 113.2, "r²SCAN-D4": 101.3, "LC-ωPBE-D3(BJ)": 131.7, "CCSD(T)": 116.3, "ωB97M-V in C-PCM": 113.6}, "energy_without_thermal_terms_by_ωB97M-V_kJ_per_mol": 57.0, "centre": "Si3", "centre's_charge": 1.43, "centre's_neighbours": [{"atoms": "Si3–Si2", "group": "SiH₂(B), which leaves", "length_ang": 4.069, "bond_order": 0, "charge": -0.21}, {"atoms": "Si3–O4", "group": "OH", "length_ang": 1.619, "bond_order": 0.85, "charge": -0.95, "hydrogen_bonds_accepted": 0, "angle_from_the_leaving_atom": 47}, {"atoms": "Si3–F5", "group": "F", "length_ang": 1.633, "bond_order": 0.59, "charge": -0.6, "hydrogen_bonds_accepted": 0, "angle_from_the_leaving_atom": 97}, {"atoms": "Si3–H14", "group": "H", "length_ang": 1.476, "bond_order": 0.87, "charge": -0.21, "angle_from_the_leaving_atom": 75}, {"atoms": "Si3–H15", "group": "H", "length_ang": 1.477, "bond_order": 0.89, "charge": -0.19, "angle_from_the_leaving_atom": 153}], "imaginary_modes_counted_as_real_per_cm": ["16i"]}, {"point": "saddle 3", "what": "Between the two ends of its descents, H18 moves from O7 to Si2 and H22 moves from O4 to O7.", "unstable_mode_per_cm": "1291i", "that_mode_mostly_changes": ["O7–H18", "Si2–H18"], "free_energy_at_25_C_kJ_per_mol": {"ωB97M-V": 127.9, "PBE0-D3(BJ)": 126.2, "r²SCAN-D4": 110.1, "LC-ωPBE-D3(BJ)": 145.6, "CCSD(T)": 134.4, "ωB97M-V in C-PCM": 128.1}, "energy_without_thermal_terms_by_ωB97M-V_kJ_per_mol": 80.0, "centre": "Si3", "centre's_charge": 1.43, "centre's_neighbours": [{"atoms": "Si3–Si2", "group": "SiH₂(B), which leaves", "length_ang": 4.148, "bond_order": 0, "charge": -0.09}, {"atoms": "Si3–O4", "group": "OH", "length_ang": 1.615, "bond_order": 0.86, "charge": -0.97, "hydrogen_bonds_accepted": 0, "angle_from_the_leaving_atom": 75}, {"atoms": "Si3–F5", "group": "F", "length_ang": 1.643, "bond_order": 0.58, "charge": -0.61, "hydrogen_bonds_accepted": 0, "angle_from_the_leaving_atom": 142}, {"atoms": "Si3–H14", "group": "H", "length_ang": 1.475, "bond_order": 0.87, "charge": -0.21, "angle_from_the_leaving_atom": 47}, {"atoms": "Si3–H15", "group": "H", "length_ang": 1.475, "bond_order": 0.88, "charge": -0.21, "angle_from_the_leaving_atom": 110}], "other_changing_bonds": [{"atoms": "Si2–H18", "length_ang": 1.915, "bond_order": 0.49}, {"atoms": "O4–H22", "length_ang": 1.053, "bond_order": 0.6}, {"atoms": "O7–H18", "length_ang": 1.216, "bond_order": 0.42}, {"atoms": "O7–H22", "length_ang": 1.461, "bond_order": 0.24}]}, "the products' complex"], "barrier_at_25_C_kJ_per_mol": {"ωB97M-V": 127.9, "PBE0-D3(BJ)": 127.2, "r²SCAN-D4": 119.3, "LC-ωPBE-D3(BJ)": 145.6, "CCSD(T)": 134.4, "ωB97M-V in C-PCM": 128.1}}, "net_reaction": {"about": "That bond's reaction with the neutral reagent, between separate molecules in the continuum with no explicit water, each at 1 mol/L but for water, which is pure. Against eight measured equilibria, ωB97M-V's net reactions are 28 kJ/mol (109%) too favourable for the four in which HF replaces a borate's OH, and 6 (47%) off on average for the rest. Against the NBS tables (Wagman et al., J. Phys. Chem. Ref. Data 11, Suppl. 2, 1982), ωB97M-V in SMD hydrates a lone HF 14 kJ/mol (43%) too weakly, and a water 4 kJ/mol (16%) too strongly, which by itself makes the side with HF too high.", "smiles": "F + [BH3-][SiH2][SiH2]O >> O[SiH2]F + [BH3-][SiH3]", "free_energy_at_25_C_kJ_per_mol": {"ωB97M-V": -147.7, "PBE0-D3(BJ)": -125.6, "r²SCAN-D4": -142.2, "LC-ωPBE-D3(BJ)": -133.6, "CCSD(T)": -143.4, "ωB97M-V in C-PCM": -149.6}, "energy_without_thermal_terms_by_ωB97M-V_kJ_per_mol": -141.1}, "other_saddles_or_held_points": {"about": "These are the structures' own B3LYP-D4 energies, with no thermal terms, above the reactants' complex. None is on the paths above.", "list": [{"between": ["the reactants' complex", "an adduct"], "is_a_saddle": true, "energy_kJ_per_mol": 98.8, "changing_bonds_ang": ["Si–O 2.17", "F–H 1.07", "O–H 1.30", "O–H 1.13", "O–H 1.30"]}, {"between": ["the reactants' complex", "the products' complex"], "is_a_saddle": true, "energy_kJ_per_mol": 156.0, "changing_bonds_ang": ["Si–Si 3.43", "O–H 1.03"]}]}, "starts_in_the_search": 8182, "doubts": ["With a charge of -2, the continuum's errors are likely to be much larger than usual."], "series": ["SiH₂(OH) bound to a substituted Si, in which what changes is the group that leaves", "SiH₂(OH)–SiH₂BH₃⁻ with each etchant"], "structures_ang": {"the separate cluster": ["B 1.819 0.455 -0.061", "Si -0.033 0.964 0.572", "Si -1.610 -0.534 -0.311", "O -1.011 -2.109 -0.207", "H 2.673 1.171 0.474", "H 1.856 0.582 -1.291", "H 2.007 -0.731 0.244", "H -0.547 2.323 0.180", "H -0.265 0.930 2.059", "H -1.901 -0.240 -1.750", "H -2.943 -0.623 0.352", "H -0.045 -2.188 -0.261"], "the reactants' complex": ["B -0.948 -1.510 1.534", "Si 0.435 -1.936 0.122", "Si 2.064 -0.346 -0.483", "O 1.499 1.011 -1.279", "F -0.072 2.546 -0.020", "O -2.160 1.190 -0.781", "O 0.168 1.545 2.398", "O -0.646 0.469 -3.042", "H -0.371 -1.141 2.564", "H -1.721 -0.626 1.152", "H -1.591 -2.538 1.772", "H 1.338 -3.084 0.507", "H -0.115 -2.394 -1.203", "H 2.852 0.086 0.715", "H 3.062 -0.930 -1.429", "H 0.893 1.637 -0.765", "H -1.397 1.758 -0.479", "H -2.125 0.428 -0.174", "H -0.136 0.622 2.315", "H 0.068 1.928 1.487", "H 0.204 0.622 -2.577", "H -1.300 0.662 -2.333"], "saddle 1": ["B -1.642 -2.183 -0.527", "Si -0.260 -1.372 -1.771", "Si 1.652 -0.515 -0.714", "O 1.568 -0.167 0.958", "F 0.542 1.493 -0.770", "O -1.859 1.331 0.177", "O 1.208 3.247 1.046", "O -0.292 1.130 2.537", "H -2.165 -1.323 0.195", "H -2.522 -2.733 -1.202", "H -1.079 -3.018 0.193", "H -0.785 -0.338 -2.729", "H 0.335 -2.398 -2.706", "H 2.503 -1.778 -0.597", "H 2.615 0.357 -1.443", "H 2.017 -0.843 1.486", "H -2.068 0.381 0.104", "H -0.951 1.408 -0.235", "H 1.010 2.609 0.306", "H 0.784 2.808 1.805", "H -0.995 1.269 1.866", "H 0.386 0.635 2.021"], "intermediate 1": ["B 0.565 1.280 -1.815", "Si 0.905 -0.345 -0.641", "Si -0.062 -0.302 1.509", "O 1.182 0.684 2.336", "F -1.681 -1.327 0.734", "O -2.701 -0.086 -1.366", "O 1.229 3.149 1.170", "O -1.136 -3.793 0.018", "H -0.636 1.582 -1.832", "H 0.948 1.041 -2.967", "H 1.206 2.246 -1.377", "H 2.376 -0.550 -0.366", "H 0.519 -1.651 -1.283", "H -1.122 0.689 1.835", "H 0.009 -1.486 2.413", "H 2.075 0.311 2.283", "H -1.964 0.502 -1.617", "H -2.355 -0.565 -0.571", "H 1.161 2.901 0.230", "H 1.238 2.274 1.637", "H -1.341 -2.861 0.291", "H -0.415 -3.691 -0.622"], "saddle 2": ["B -2.386 -0.636 -0.453", "Si -1.555 0.959 0.571", "Si 1.227 -0.588 2.135", "O 2.010 -0.413 0.708", "F 2.215 -1.562 3.004", "O 1.293 1.774 -0.488", "O 1.002 0.547 -2.973", "O 0.573 -1.769 -1.395", "H -2.261 -0.431 -1.675", "H -1.763 -1.681 -0.172", "H -3.588 -0.856 -0.211", "H -2.493 2.156 0.330", "H -1.880 0.781 2.063", "H -0.023 -1.359 2.038", "H 1.135 0.659 2.916", "H 1.583 2.625 -0.122", "H 0.292 1.567 -0.023", "H 1.855 0.467 0.230", "H 0.820 -0.321 -2.549", "H 1.145 1.131 -2.196", "H 1.138 -1.412 -0.680", "H -0.341 -1.640 -1.058"], "the products' complex": ["B 0.099 -0.743 -1.941", "Si 0.250 -1.417 -3.831", "Si -0.220 1.404 3.674", "O -0.192 0.838 2.195", "F 1.263 1.286 4.387", "O 1.645 -0.837 1.152", "O -1.952 -0.686 0.854", "O 0.066 2.207 -0.098", "H -1.064 -0.377 -1.742", "H 0.876 0.208 -1.801", "H 0.399 -1.658 -1.167", "H -0.639 -2.581 -4.175", "H 1.614 -1.905 -4.236", "H -0.525 2.857 3.767", "H -1.101 0.645 4.603", "H -1.544 -0.695 -0.031", "H 0.991 -0.223 1.580", "H 0.206 1.477 -0.729", "H -1.332 -0.129 1.396", "H 1.266 -1.000 0.268", "H -0.080 -0.415 -4.903", "H -0.027 1.744 0.779"], "held point 1": ["B -0.439 -2.516 0.283", "Si -0.924 -1.159 -1.211", "Si -0.587 1.308 1.683", "O 0.289 -0.027 2.046", "F -0.692 2.141 3.084", "O 2.905 0.138 0.890", "O 1.746 0.806 -1.558", "O -1.481 2.099 -1.957", "H -0.897 -3.661 0.127", "H -0.884 -2.126 1.386", "H 0.799 -2.590 0.378", "H -2.457 -1.206 -1.347", "H -0.627 -1.904 -2.525", "H -1.970 0.992 1.290", "H 0.133 2.217 0.777", "H -0.054 -0.896 1.699", "H 2.086 0.018 1.409", "H 2.564 0.391 0.001", "H 0.834 0.383 -1.445", "H 1.560 1.758 -1.583", "H -1.186 1.177 -1.682", "H -0.716 2.657 -1.747"], "intermediate 2": ["B -0.099 -3.080 0.515", "Si 0.242 -1.641 -0.929", "Si -0.536 0.495 2.446", "O 0.592 0.628 1.293", "F -0.131 -0.671 3.516", "O 0.095 3.347 -0.923", "O 1.782 1.324 -1.691", "O -1.784 1.240 -1.190", "H -0.208 -4.243 0.078", "H -1.149 -2.785 1.118", "H 0.835 -3.054 1.341", "H -0.865 -1.780 -1.982", "H 1.398 -2.115 -1.819", "H -1.859 0.098 1.926", "H -0.577 1.739 3.241", "H 0.496 0.015 0.444", "H 0.769 2.673 -1.190", "H 0.265 3.507 0.018", "H 1.276 0.509 -1.396", "H 1.825 1.246 -2.657", "H -1.134 0.506 -1.094", "H -1.232 2.042 -1.064"], "saddle 3": ["B -2.614 0.535 1.171", "Si -1.225 -0.975 0.992", "Si -0.629 2.091 -1.738", "O 0.275 2.478 -0.457", "F 0.208 2.472 -3.099", "O 1.613 -2.746 0.367", "O 1.415 0.649 0.834", "O 3.342 -0.946 -0.794", "H -2.503 1.277 0.179", "H -3.793 0.140 1.239", "H -2.359 1.211 2.185", "H -1.455 -2.001 2.108", "H -1.626 -1.864 -0.188", "H -0.892 0.646 -1.875", "H -1.833 2.940 -1.821", "H 1.956 -3.043 1.224", "H 0.893 -2.100 0.600", "H 0.499 -0.149 0.892", "H 2.769 -1.666 -0.434", "H 2.085 0.210 0.275", "H 3.095 -0.878 -1.729", "H 0.780 1.719 0.069"]}, "run_times": ["search by a learned potential (OrbMol-v2) plus a model of solvation, 3 runs (10 to 22 atoms): 80 to 1,331 s each on 16 vCPUs (AMD EPYC, Intel Xeon).", "convergence of saddles, with the descents to their ends, by B3LYP-D4 in C-PCM water, in PySCF, 8 runs (22 atoms): 77 to 930 s each on 8 vCPUs (AMD EPYC, Intel Xeon).", "relaxation of the lowest candidates by B3LYP-D4 in C-PCM water, in PySCF, 4 runs (22 atoms): 306 to 425 s each on 8 vCPUs (AMD EPYC, Intel Xeon).", "vibrations by B3LYP-D4 in C-PCM water, in PySCF, 8 runs (22 atoms): 360 to 490 s each on 16 vCPUs (AMD EPYC, Intel Xeon).", "def2-TZVPD single points in PySCF, in four functionals in SMD water, and in ωB97M-V also in C-PCM and a vacuum, 15 runs (2 to 22 atoms): 11 to 503 s each on 4 vCPUs (AMD EPYC, Intel Xeon).", "relaxation of the lowest candidates by B3LYP-D4 in C-PCM water, in PySCF, 5 runs (2 to 12 atoms): 12 to 149 s each on 4 vCPUs (AMD EPYC, Intel Xeon).", "vibrations by B3LYP-D4 in C-PCM water, in PySCF, 5 runs (2 to 12 atoms): 7 to 172 s each on 4 vCPUs (AMD EPYC, Intel Xeon).", "search by a learned potential (OrbMol-v2) plus a model of solvation, 3 runs (2 to 8 atoms): 11 to 99 s each on 4 vCPUs (AMD EPYC, Intel Xeon)."]}